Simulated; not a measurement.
{"formula": "Fe2O(SO4)2·7H2O", "space_group": "P-1", "property": "electric field gradients and quadrupole couplings", "method": {"name": "r²SCAN+U+rVV10 (U = 2.5 eV on Fe)", "program": "dft", "known_error": "In our tests on 74 crystals, none a known magnet or with a U, 83 quadrupole couplings lay typically 10% from the measured ones, but small ones can be far off, and in four salts with nearly degenerate d orbitals Fe's Mössbauer splittings were mostly 1.6 to 3 times too large."}, "notes": ["The gradients are for atoms at rest. Vzz is the tensor's principal value of largest size. A coupling is the size of eQVzz/h, for the isotope's tabulated quadrupole moment Q (Stone, IAEA, INDC(NDS)-0833, 2021). A site's number counts its element's sites in the structure's order.", "The gradients are those of the magnetic state, whose order, uneven filling of the orbitals or slight distortion can give a site a gradient or an asymmetry that the structure's symmetry forbids. Where it makes a site's atoms differ, the largest is given. An NQR line leaves out the hyperfine field of that order, which would split it.", "Our tests had no ²H. Where water or a CH₃, NH₃ or NH₄ group turns, a measured coupling is an average, and can be far smaller.", "The remaining notes are on the crystal's structure and ground state.", "In our tests on oxides, the gap in r²SCAN with a U missed measured ones by 0.5 eV on average, and was about as often too wide as too narrow.", "r²SCAN+U+rVV10 can choose the wrong magnetic order, or give one to a crystal that really has none."], "caution": "Some of these results are doubtful; see the notes after them.", "structure": {"cell": {"a": 6.587, "b": 8.68, "c": 11.479, "alpha": 98.79, "beta": 95.7, "gamma": 90.14}, "sites": [["Fe", "2i", 0.1454, 0.4086, 0.4352], ["Fe", "2i", 0.2278, 0.4302, 0.7395], ["H", "2i", 0.0294, 0.8094, 0.467], ["H", "2i", 0.0558, 0.86, 0.6054], ["H", "2i", 0.0659, 0.7534, 0.2169], ["H", "2i", 0.1113, 0.1336, 0.7354], ["H", "2i", 0.1684, 0.9055, 0.7967], ["H", "2i", 0.1947, 0.7937, 0.0529], ["H", "2i", 0.3114, 0.8761, 0.174], ["H", "2i", 0.3436, 0.9521, 0.7236], ["H", "2i", 0.311, 0.1209, 0.2807], ["H", "2i", 0.34, 0.3765, 0.9594], ["H", "2i", 0.3807, 0.9903, 0.3548], ["H", "2i", 0.4523, 0.6506, 0.6811], ["H", "2i", 0.5301, 0.3331, 0.8838], ["H", "2i", 0.4709, 0.361, 0.1847], ["S", "2i", 0.0752, 0.3153, 0.1448], ["S", "2i", 0.4399, 0.715, 0.4326], ["O", "2i", 0.0383, 0.1935, 0.4618], ["O", "2i", 0.0299, 0.5323, 0.8473], ["O", "2i", 0.0468, 0.2368, 0.7312], ["O", "2i", 0.0633, 0.812, 0.912], ["O", "2i", 0.1166, 0.4937, 0.597], ["O", "2i", 0.1438, 0.2864, 0.2687], ["O", "2i", 0.1948, 0.9547, 0.7284], ["O", "2i", 0.2589, 0.3242, 0.0838], ["O", "2i", 0.2598, 0.7747, 0.1298], ["O", "2i", 0.2865, 0.5907, 0.3828], ["O", "2i", 0.3428, 0.8636, 0.4622], ["O", "2i", 0.4037, 0.395, 0.8891], ["O", "2i", 0.3963, 0.0293, 0.2803], ["O", "2i", 0.4091, 0.6281, 0.7558], ["O", "2i", 0.4164, 0.2738, 0.6579], ["O", "2i", 0.4428, 0.3306, 0.4597]], "relaxed_in": "r²SCAN+U+rVV10 (U = 2.5 eV on Fe)", "starting_structure": "a measured one from the Crystallography Open Database"}, "values": {"sites": {"Fe1": {"Vzz_1e21_V_per_m2": 3.09, "asymmetry": 0.95}, "Fe2": {"Vzz_1e21_V_per_m2": -5.84, "asymmetry": 0.12}, "H1": {"Vzz_1e21_V_per_m2": 3.86, "asymmetry": 0.08, "isotope": "2H", "quadrupole_coupling_size_MHz": 0.267, "highest_NQR_line_MHz": 0.206}, "H2": {"Vzz_1e21_V_per_m2": 2.85, "asymmetry": 0.14, "isotope": "2H", "quadrupole_coupling_size_MHz": 0.197, "highest_NQR_line_MHz": 0.155}, "H3": {"Vzz_1e21_V_per_m2": 2.95, "asymmetry": 0.12, "isotope": "2H", "quadrupole_coupling_size_MHz": 0.204, "highest_NQR_line_MHz": 0.159}, "H4": {"Vzz_1e21_V_per_m2": 2.72, "asymmetry": 0.15, "isotope": "2H", "quadrupole_coupling_size_MHz": 0.188, "highest_NQR_line_MHz": 0.148}, "H5": {"Vzz_1e21_V_per_m2": 3.54, "asymmetry": 0.1, "isotope": "2H", "quadrupole_coupling_size_MHz": 0.245, "highest_NQR_line_MHz": 0.19}, "H6": {"Vzz_1e21_V_per_m2": 3.45, "asymmetry": 0.1, "isotope": "2H", "quadrupole_coupling_size_MHz": 0.238, "highest_NQR_line_MHz": 0.185}, "H7": {"Vzz_1e21_V_per_m2": 3.1, "asymmetry": 0.1, "isotope": "2H", "quadrupole_coupling_size_MHz": 0.214, "highest_NQR_line_MHz": 0.166}, "H8": {"Vzz_1e21_V_per_m2": 3.12, "asymmetry": 0.12, "isotope": "2H", "quadrupole_coupling_size_MHz": 0.215, "highest_NQR_line_MHz": 0.168}, "H9": {"Vzz_1e21_V_per_m2": 3.68, "asymmetry": 0.11, "isotope": "2H", "quadrupole_coupling_size_MHz": 0.255, "highest_NQR_line_MHz": 0.198}, "H10": {"Vzz_1e21_V_per_m2": 3.39, "asymmetry": 0.14, "isotope": "2H", "quadrupole_coupling_size_MHz": 0.234, "highest_NQR_line_MHz": 0.184}, "H11": {"Vzz_1e21_V_per_m2": 3.47, "asymmetry": 0.12, "isotope": "2H", "quadrupole_coupling_size_MHz": 0.24, "highest_NQR_line_MHz": 0.187}, "H12": {"Vzz_1e21_V_per_m2": 3.57, "asymmetry": 0.12, "isotope": "2H", "quadrupole_coupling_size_MHz": 0.247, "highest_NQR_line_MHz": 0.192}, "H13": {"Vzz_1e21_V_per_m2": 2.85, "asymmetry": 0.15, "isotope": "2H", "quadrupole_coupling_size_MHz": 0.197, "highest_NQR_line_MHz": 0.155}, "H14": {"Vzz_1e21_V_per_m2": 3.18, "asymmetry": 0.14, "isotope": "2H", "quadrupole_coupling_size_MHz": 0.22, "highest_NQR_line_MHz": 0.173}, "S1": {"Vzz_1e21_V_per_m2": 2.96, "asymmetry": 0.79, "isotope": "33S", "quadrupole_coupling_size_MHz": 4.96, "highest_NQR_line_MHz": 2.73}, "S2": {"Vzz_1e21_V_per_m2": -2.95, "asymmetry": 0.34, "isotope": "33S", "quadrupole_coupling_size_MHz": 4.95, "highest_NQR_line_MHz": 2.52}, "O1": {"Vzz_1e21_V_per_m2": -12.8, "asymmetry": 0.72, "Vzz_axis": "at 82° to the line to its nearest atom, an H", "isotope": "17O", "quadrupole_coupling_size_MHz": 7.89, "highest_NQR_line_MHz": 2.19}, "O2": {"Vzz_1e21_V_per_m2": 14.0, "asymmetry": 0.25, "Vzz_axis": "towards a neighbouring S", "isotope": "17O", "quadrupole_coupling_size_MHz": 8.65, "highest_NQR_line_MHz": 2.56}, "O3": {"Vzz_1e21_V_per_m2": -12.0, "asymmetry": 0.63, "Vzz_axis": "at 84° to the line to its nearest atom, an H", "isotope": "17O", "quadrupole_coupling_size_MHz": 7.4, "highest_NQR_line_MHz": 2.08}, "O4": {"Vzz_1e21_V_per_m2": 13.0, "asymmetry": 0.2, "Vzz_axis": "towards a neighbouring S", "isotope": "17O", "quadrupole_coupling_size_MHz": 8.05, "highest_NQR_line_MHz": 2.4}, "O5": {"Vzz_1e21_V_per_m2": -4.97, "asymmetry": 0.49, "Vzz_axis": "at 82° to its shortest bond (to Fe)", "isotope": "17O", "quadrupole_coupling_size_MHz": 3.08, "highest_NQR_line_MHz": 0.884}, "O6": {"Vzz_1e21_V_per_m2": 14.0, "asymmetry": 0.29, "Vzz_axis": "towards a neighbouring S", "isotope": "17O", "quadrupole_coupling_size_MHz": 8.68, "highest_NQR_line_MHz": 2.56}, "O7": {"Vzz_1e21_V_per_m2": -11.9, "asymmetry": 0.86, "Vzz_axis": "at 90° to the line to its nearest atom, an H", "isotope": "17O", "quadrupole_coupling_size_MHz": 7.39, "highest_NQR_line_MHz": 2.0}, "O8": {"Vzz_1e21_V_per_m2": 13.4, "asymmetry": 0.18, "Vzz_axis": "towards a neighbouring S", "isotope": "17O", "quadrupole_coupling_size_MHz": 8.28, "highest_NQR_line_MHz": 2.47}, "O9": {"Vzz_1e21_V_per_m2": -11.0, "asymmetry": 0.98, "isotope": "17O", "quadrupole_coupling_size_MHz": 6.82, "highest_NQR_line_MHz": 1.81}, "O10": {"Vzz_1e21_V_per_m2": 14.3, "asymmetry": 0.21, "Vzz_axis": "towards a neighbouring S", "isotope": "17O", "quadrupole_coupling_size_MHz": 8.83, "highest_NQR_line_MHz": 2.63}, "O11": {"Vzz_1e21_V_per_m2": 12.7, "asymmetry": 0.13, "Vzz_axis": "towards a neighbouring S", "isotope": "17O", "quadrupole_coupling_size_MHz": 7.88, "highest_NQR_line_MHz": 2.36}, "O12": {"Vzz_1e21_V_per_m2": -13.4, "asymmetry": 0.61, "Vzz_axis": "at 85° to the line to its nearest atom, an H", "isotope": "17O", "quadrupole_coupling_size_MHz": 8.28, "highest_NQR_line_MHz": 2.34}, "O13": {"Vzz_1e21_V_per_m2": -12.7, "asymmetry": 0.84, "Vzz_axis": "at 90° to the line to its nearest atom, an H", "isotope": "17O", "quadrupole_coupling_size_MHz": 7.86, "highest_NQR_line_MHz": 2.14}, "O14": {"Vzz_1e21_V_per_m2": -12.9, "asymmetry": 0.72, "Vzz_axis": "at 83° to the line to its nearest atom, an H", "isotope": "17O", "quadrupole_coupling_size_MHz": 7.98, "highest_NQR_line_MHz": 2.21}, "O15": {"Vzz_1e21_V_per_m2": 13.8, "asymmetry": 0.22, "Vzz_axis": "towards a neighbouring S", "isotope": "17O", "quadrupole_coupling_size_MHz": 8.55, "highest_NQR_line_MHz": 2.54}, "O16": {"Vzz_1e21_V_per_m2": 13.8, "asymmetry": 0.35, "Vzz_axis": "towards a neighbouring S", "isotope": "17O", "quadrupole_coupling_size_MHz": 8.55, "highest_NQR_line_MHz": 2.51}}}, "ground_state": {"method": "r²SCAN+U+rVV10", "program": "dft", "energy_above_hull_meV_per_atom": 0, "magnetic_order": "ferrimagnetic"}, "notes_on_the_results": {"notes": ["By Löwdin's projections, O10's p orbital along the axis of Vzz holds 1.47 electrons, and the two across it 1.80 each on average; O2's p orbital along the axis of Vzz holds 1.47 electrons, and the two across it 1.80 each on average; O6's p orbital along the axis of Vzz holds 1.47 electrons, and the two across it 1.81 each on average. These counts move charge from anions to cations, so they compare only between sites with like neighbours, and to about 0.03 electron. In our tests such counts followed large changes of a gradient, but not always those of about 10%.", "Where the asymmetry is near 1, Vzz's sign and axis say little.", "The remaining notes are on the crystal's structure and ground state.", "Its volume ends 5% smaller than in the measured structure from which it began. The calculation leaves out thermal and zero-point expansion.", "Its opposed Fe moments are equal, as in an antiferromagnet, and it counts as ferrimagnetic only because no symmetry relates their sites."]}, "run_times": {"this_property": ["r²SCAN+U+rVV10 single point with electric field gradients (68 atoms, 72 k-points, spin-polarised): 1.9 min on 16 vCPUs (AMD EPYC).", "r²SCAN+U+rVV10 single point (68 atoms, 72 k-points, spin-polarised): 2.9 min on 16 vCPUs (AMD EPYC).", "Together these used 76 vCPU-minutes."]}}